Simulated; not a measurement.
{"formula": "RbPuCl6", "space_group": "P-31c", "property": "magnetic ground state among collinear orders", "method": {"name": "r²SCAN+U (U = 1 eV on Pu)", "program": "dft", "known_error": "Our tests don't give its error for the magnetic order of a compound of Np or Pu, and it can choose the wrong order, or give one to a crystal that really has none."}, "notes": ["The moments are spins alone, and a site's is that within a sphere whose radius is about 0.4 of its atom's shortest bond.", "The values with spin–orbit coupling rest on a further run, with no atom moved and the spins started along c. All the others leave it out. A small change in an actinide's spin doesn't show that the coupling matters little.", "The moments on plutonium are the spins alone, without the orbital moment, which opposes the spin and is usually as large or larger. The real moments on plutonium, and their order, may be quite different, or they may vanish."], "caution": "Some of these results are doubtful; see the notes after them.", "values": {"magnetic_order": "antiferromagnetic", "kind_of_order_is_decided_in_this_method": true, "net_moment_μB_per_formula_unit": 0.0, "site_moments_μB": {"Pu": [3.29, -3.29], "Cl": [0.08, -0.08]}, "with_spin_orbit": {"sizes_of_spin_moments_μB": {"Pu": 3.06}}, "without_it_on_the_same_k_points": {"sizes_of_spin_moments_μB": {"Pu": 3.29}}, "list_of_orders": [{"order": "spins opposed in half of the Pu–Pu pairs at 6.48 Å and 2/3 at 6.96 Å", "energy_meV_per_magnetic_atom": -1.1}, {"order": "the ground state's order (spins opposed in all of the Pu–Pu pairs at 6.48 Å and 2/3 at 6.96 Å)", "energy_meV_per_magnetic_atom": -1.1}, {"order": "spins opposed in none of the Pu–Pu pairs at 6.48 Å and 2/3 at 6.96 Å", "energy_meV_per_magnetic_atom": -0.8}, {"order": "spins opposed in half of the Pu–Pu pairs at 6.48 Å and none at 6.96 Å", "energy_meV_per_magnetic_atom": -0.7}, {"order": "parallel spins", "energy_meV_per_magnetic_atom": 0}]}, "structure": {"cell": {"a": 6.961, "c": 12.951}, "sites": [["Rb", "2c", "1/3", "2/3", 0.25], ["Pu", "2b", 0, 0, 0], ["Cl", "12i", 0.0732, 0.3258, 0.6119]], "relaxed_in": "r²SCAN+U (U = 1 eV on Pu)", "starting_structure": "a calculated one from the Alexandria database"}, "ground_state": {"method": "r²SCAN+U", "program": "dft", "energy_above_hull_meV_per_atom": 60}, "notes_on_the_results": {"notes": ["By their coarse meshes of k-points, the list's energies can be several meV off.", "Spins are opposed in all of the Pu–Pu pairs at 6.48 Å and in 2/3 at 6.96 Å. The spins form alternating (102) layers, 4.4 Å apart. With its spins parallel, the net moment is 3.00 μB per formula unit, which counts the spin outside the spheres too.", "This is the lowest state found from six collinear starts. The list's distances and energies, per Pu, are from rougher runs with fewer k-points, on the structure relaxed from parallel spins. With the full k-points, and relaxed only where that promised a gain, this state lies 1.1 meV per Pu below parallel spins. Relaxing this order promised next to no gain, so its structure is the one to which the parallel start relaxed. The order that is lowest in the list ends 0.3 meV per Pu above this one. The list leaves out further states, from −0.6 up.", "The electrons with a U may settle in several states, and this is the lowest that a search found in this cell."]}}